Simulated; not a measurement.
{"series": "Displacing As, bonded to 4 Ga, in GaAs (zinc blende structure)", "what_changes": "the kick's direction (indexed in cubic axes)", "about": "These values are gathered from the members' own records, and the series may have further members that aren't given here. A pair of members is compared in the methods that have both. The methods disagree on it if two put it in opposite orders, each by more than any stated margin, and it's otherwise too close to tell if one is within that margin. Signs are counted likewise. A percentage is null where the mean size is within the margin. Agreement between methods doesn't show that they're right.", "quantities": [{"quantity": "the threshold displacement energy for any lasting damage, in eV", "methods_and_checks": ["Molecular dynamics in r²SCAN, in VASP, from rest, in cells of about 140 to 200 atoms. The damage may be among any of the crystal's elements, and not only the struck one. In tetrahedral semiconductors this method passed its check against measurements. It sets r²SCAN's least threshold for a vacancy and an interstitial, over 10 to 16 directions, against one study's least threshold for each atom, as measured by irradiation with electrons: Si in Si, 10.4 against 12.9 eV (−19%, Loferski and Rappaport, Phys. Rev. 111, 432 (1958)); Ge in Ge, 9.52 against 14.5 eV (−34%, Loferski and Rappaport, Phys. Rev. 111, 432 (1958)); C in diamond, 31.1 against 35 eV (−11%, Phys. Rev. B 14, 3690 (1976)); C in SiC (3C), 18 against 21 eV (−14%, Limoge, C. R. Physique 9, 370 (2008)); As in GaAs, 10.4 against 10 eV (+4%, Barry et al., IEEE Trans. Nucl. Sci. 37, 1726 (1990)); P in InP, 10.4 against 8 eV (+30%, Massarani and Bourgoin, Phys. Rev. B 34, 2470 (1986)); Ga in GaN, 23.7 against 19 eV (+25%, IEEE Trans. Nucl. Sci. (2002)). The median error is 19%, against a pass mark of 25%. Of the 13 pairs whose measured values differ by a factor of 1.5 or more, 11 are in the right order, against a mark of 80%, and the error in their log ratios is 32% of those ratios' size, against a mark of 50%. Our rule for an empty site was changed after InP's first results had been seen. That is 7 of the 14 atoms that were planned, and the rest were left out for their cost and their little use in chips. Indium in InP wasn't among them, as its two measurements disagree (3 to 4 eV, and 6.7), but our 10.4 eV is at least 55% over both, and with 6.7 the pairs' order would just miss its mark. Our damage may be among any element and has to last only a picosecond or less, whereas a measurement is put down to one element, and sees only defects that last far longer."], "members": [{"member": "about 3° off [1 0 0], 52° from pointing at a bonded neighbour", "r²SCAN": 12.5}, {"member": "about 3° off [1 1 1], 68° from pointing at a bonded neighbour", "r²SCAN": 11.4}, {"member": "about 3° off [−1 −1 −1], 3° from pointing at a bonded neighbour", "note": "The site that is emptied is one of Ga.", "r²SCAN": 10.4}, {"member": "about 3° off [1 1 0], 33° from pointing at a bonded neighbour", "r²SCAN": 26.0}, {"member": "random direction 1, along [−0.2 −1 −0.57], 29° from pointing at a bonded neighbour", "r²SCAN": 21.6}, {"member": "random direction 2, along [−0.08 −1 −0.75], 33° from pointing at a bonded neighbour", "note": "In this direction the damage was watched three times as long as in others, since that of one kick had healed, or seemed to change, after the usual time.", "r²SCAN": 26.0}, {"member": "random direction 3, along [0.32 −0.48 1], 26° from pointing at a bonded neighbour", "note": "The site that is emptied is one of Ga.", "r²SCAN": 16.4}, {"member": "random direction 4, along [1 0.08 0.09], 55° from pointing at a bonded neighbour", "r²SCAN": 13.7}, {"member": "random direction 5, along [0.75 0.4 1], 54° from pointing at a bonded neighbour", "r²SCAN": 13.7}, {"member": "random direction 6, along [0.17 −1 0.01], 48° from pointing at a bonded neighbour", "r²SCAN": 15.0}]}, {"quantity": "the threshold displacement energy for a vacancy and an interstitial, in eV", "methods_and_checks": ["Molecular dynamics in r²SCAN, in VASP, from rest, in cells of about 140 to 200 atoms. The damage may be among any of the crystal's elements, and not only the struck one. In tetrahedral semiconductors this method passed its check against measurements. It sets r²SCAN's least threshold for a vacancy and an interstitial, over 10 to 16 directions, against one study's least threshold for each atom, as measured by irradiation with electrons: Si in Si, 10.4 against 12.9 eV (−19%, Loferski and Rappaport, Phys. Rev. 111, 432 (1958)); Ge in Ge, 9.52 against 14.5 eV (−34%, Loferski and Rappaport, Phys. Rev. 111, 432 (1958)); C in diamond, 31.1 against 35 eV (−11%, Phys. Rev. B 14, 3690 (1976)); C in SiC (3C), 18 against 21 eV (−14%, Limoge, C. R. Physique 9, 370 (2008)); As in GaAs, 10.4 against 10 eV (+4%, Barry et al., IEEE Trans. Nucl. Sci. 37, 1726 (1990)); P in InP, 10.4 against 8 eV (+30%, Massarani and Bourgoin, Phys. Rev. B 34, 2470 (1986)); Ga in GaN, 23.7 against 19 eV (+25%, IEEE Trans. Nucl. Sci. (2002)). The median error is 19%, against a pass mark of 25%. Of the 13 pairs whose measured values differ by a factor of 1.5 or more, 11 are in the right order, against a mark of 80%, and the error in their log ratios is 32% of those ratios' size, against a mark of 50%. Our rule for an empty site was changed after InP's first results had been seen. That is 7 of the 14 atoms that were planned, and the rest were left out for their cost and their little use in chips. Indium in InP wasn't among them, as its two measurements disagree (3 to 4 eV, and 6.7), but our 10.4 eV is at least 55% over both, and with 6.7 the pairs' order would just miss its mark. Our damage may be among any element and has to last only a picosecond or less, whereas a measurement is put down to one element, and sees only defects that last far longer."], "members": [{"member": "about 3° off [1 0 0], 52° from pointing at a bonded neighbour", "r²SCAN": 12.5}, {"member": "about 3° off [1 1 1], 68° from pointing at a bonded neighbour", "r²SCAN": 11.4}, {"member": "about 3° off [−1 −1 −1], 3° from pointing at a bonded neighbour", "note": "The site that is emptied is one of Ga.", "r²SCAN": 10.4}, {"member": "about 3° off [1 1 0], 33° from pointing at a bonded neighbour", "r²SCAN": 26.0}, {"member": "random direction 1, along [−0.2 −1 −0.57], 29° from pointing at a bonded neighbour", "note": "The site that is emptied is one of Ga.", "r²SCAN": 23.7}, {"member": "random direction 2, along [−0.08 −1 −0.75], 33° from pointing at a bonded neighbour", "note": "In this direction the damage was watched three times as long as in others, since that of one kick had healed, or seemed to change, after the usual time.", "r²SCAN": 26.0}, {"member": "random direction 3, along [0.32 −0.48 1], 26° from pointing at a bonded neighbour", "note": "The site that is emptied is one of Ga.", "r²SCAN": 16.4}, {"member": "random direction 4, along [1 0.08 0.09], 55° from pointing at a bonded neighbour", "r²SCAN": 13.7}, {"member": "random direction 5, along [0.75 0.4 1], 54° from pointing at a bonded neighbour", "r²SCAN": 15.0}, {"member": "random direction 6, along [0.17 −1 0.01], 48° from pointing at a bonded neighbour", "r²SCAN": 15.0}]}, {"quantity": "the energy stored in the relaxed damage that the weakest damaging kick leaves, in eV", "methods_and_checks": ["Single points in VASP, without spin, on the damage that r²SCAN's molecular dynamics left, relaxed in r²SCAN. The members' damage may be of different kinds. These energies haven't been checked against measurements."], "members": [{"member": "about 3° off [1 0 0], 52° from pointing at a bonded neighbour", "r²SCAN": 7.61, "PBEsol": 6.65, "RPBE": 7.0, "HSE06": 7.62}, {"member": "about 3° off [1 1 1], 68° from pointing at a bonded neighbour", "r²SCAN": 6.8, "PBEsol": 5.75, "RPBE": 5.77, "HSE06": 6.9}, {"member": "about 3° off [−1 −1 −1], 3° from pointing at a bonded neighbour", "note": "The site that is emptied is one of Ga.", "r²SCAN": 5.29, "PBEsol": 4.46, "RPBE": 4.44, "HSE06": 5.5}, {"member": "about 3° off [1 1 0], 33° from pointing at a bonded neighbour", "r²SCAN": 8.78, "PBEsol": 7.11, "RPBE": 7.09, "HSE06": 8.94}, {"member": "random direction 1, along [−0.2 −1 −0.57], 29° from pointing at a bonded neighbour", "r²SCAN": 2.65, "PBEsol": 2.29, "RPBE": 2.4, "HSE06": 2.72}, {"member": "random direction 2, along [−0.08 −1 −0.75], 33° from pointing at a bonded neighbour", "note": "In this direction the damage was watched three times as long as in others, since that of one kick had healed, or seemed to change, after the usual time.", "r²SCAN": 8.83, "PBEsol": 7.17, "RPBE": 7.17, "HSE06": 8.99}, {"member": "random direction 3, along [0.32 −0.48 1], 26° from pointing at a bonded neighbour", "note": "The site that is emptied is one of Ga.", "r²SCAN": 5.3, "PBEsol": 4.46, "RPBE": 4.44, "HSE06": 5.51}, {"member": "random direction 4, along [1 0.08 0.09], 55° from pointing at a bonded neighbour", "r²SCAN": 7.17, "PBEsol": 6.12, "RPBE": 6.12, "HSE06": 7.29}, {"member": "random direction 5, along [0.75 0.4 1], 54° from pointing at a bonded neighbour", "r²SCAN": 2.65, "PBEsol": 2.29, "RPBE": 2.4, "HSE06": 2.72}, {"member": "random direction 6, along [0.17 −1 0.01], 48° from pointing at a bonded neighbour", "r²SCAN": 7.42, "PBEsol": 6.49, "RPBE": 6.92, "HSE06": 7.39}], "agreement": {"margin": 0.2, "all methods": {"on_each_member's_sign": {"agree": 10, "disagree": 0}, "on_each_pair's_order": {"agree": 37, "disagree": 0, "too_close_to_tell": 8}}, "PBEsol against r²SCAN": {"on_each_member's_sign": {"agree": 10, "disagree": 0}, "on_each_pair's_order": {"agree": 41, "disagree": 0, "too_close_to_tell": 4}, "mean_difference": -0.971, "mean_absolute_difference_as_percent_of_the_mean_size": 15.5, "mean_absolute_difference_in_changes_between_members_as_percent_of_their_mean_size": 19.4}, "RPBE against r²SCAN": {"on_each_member's_sign": {"agree": 10, "disagree": 0}, "on_each_pair's_order": {"agree": 38, "disagree": 0, "too_close_to_tell": 7}, "mean_difference": -0.875, "mean_absolute_difference_as_percent_of_the_mean_size": 14.0, "mean_absolute_difference_in_changes_between_members_as_percent_of_their_mean_size": 23.0}, "HSE06 against r²SCAN": {"on_each_member's_sign": {"agree": 10, "disagree": 0}, "on_each_pair's_order": {"agree": 40, "disagree": 0, "too_close_to_tell": 5}, "mean_difference": 0.108, "mean_absolute_difference_as_percent_of_the_mean_size": 1.8, "mean_absolute_difference_in_changes_between_members_as_percent_of_their_mean_size": 3.7}}}]}